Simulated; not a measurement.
{"material": "amorphous Al₆₇Si₂₇Zr₆ oxide", "nominal_atomic_percent": {"Al": 25.14, "O": 62.48, "Si": 10.13, "Zr": 2.25}, "how_its_cells_were_made": "The learned potential PET-MAD-S 1.6 cooled 6 melts of about 99 atoms (starting temperature 3500 to 4100 K) at 78 to 90 K/ps, with its pressure corrected to DFT's, to 45% of their starting temperature, and then to 300 K in a few ps. VASP, in r²SCAN+rVV10 without spin, then relaxed each glass's atoms and volume at 0 K. Springs kept the hot anions from pairing. So fast a quench leaves more disorder than a real glass has, and the composition may really crystallise or unmix.", "cell": "Number 4 of 6. One cell's values scatter about the glass's.", "atoms_in_the_cell": {"Al": 24, "O": 60, "Si": 10, "Zr": 2}, "structure": {"method": "A learned potential's quench, last relaxed in r²SCAN+rVV10 by our DFT code.", "cubic_cell_side_angstrom": 10.25, "positions_angstrom": {"Al": [[7.17, 4.9, 0.61], [9.26, 1.04, 5.36], [1.84, 9.34, 3.37], [7.26, 0.29, 3.84], [3.85, 1.97, 7.33], [9.82, 4.3, 2.19], [6.61, 7.69, 8.85], [4.42, 4.99, 7.26], [4.78, 8.73, 3.89], [9.17, 8.07, 4.86], [1.55, 3.47, 7.1], [0.26, 7.57, 2.19], [9.78, 4.37, 9.01], [4.89, 2.51, 0.12], [9.91, 6.87, 7.11], [0.75, 5.4, 4.38], [7.79, 5.18, 3.86], [5.44, 0.21, 1.63], [6.2, 6.89, 5.69], [0.53, 1.25, 8.25], [4.23, 1.11, 4.72], [1.6, 3.28, 0.86], [8.36, 9.67, 7.43], [3.34, 7.85, 1.07]], "O": [[7.41, 5.68, 2.2], [8.64, 8.07, 2.04], [5.73, 4.6, 8.29], [8.29, 3.44, 1.56], [2.01, 1.67, 7.33], [0.39, 5.88, 2.58], [2.95, 2.16, 4.23], [0.0, 6.55, 5.45], [4.93, 5.55, 5.63], [2.6, 9.42, 10.2], [9.35, 4.42, 3.91], [9.02, 5.6, 7.9], [4.93, 6.97, 3.68], [7.49, 3.86, 6.63], [7.69, 1.81, 4.94], [5.29, 8.42, 5.74], [1.08, 3.21, 2.61], [5.22, 2.38, 5.78], [8.79, 1.26, 10.25], [3.56, 6.4, 7.77], [8.56, 9.78, 4.77], [6.84, 6.63, 10.23], [0.39, 9.92, 9.08], [5.58, 4.1, 0.8], [0.15, 8.15, 0.45], [1.65, 1.77, 10.22], [7.68, 6.77, 4.69], [1.06, 7.63, 8.07], [3.33, 9.69, 4.24], [7.94, 4.25, 9.38], [4.64, 1.94, 8.82], [8.17, 0.77, 2.35], [6.69, 9.34, 0.81], [0.3, 8.53, 3.77], [4.19, 0.33, 6.53], [4.14, 4.61, 3.02], [6.79, 10.2, 6.93], [9.04, 8.27, 6.65], [4.38, 6.42, 1.1], [4.55, 8.88, 1.93], [6.54, 8.91, 3.51], [3.96, 1.16, 1.06], [0.22, 4.28, 0.42], [2.28, 7.12, 9.96], [6.32, 1.7, 0.91], [2.09, 7.95, 2.26], [6.81, 6.58, 7.38], [2.48, 5.92, 4.54], [3.2, 3.92, 0.64], [5.23, 8.68, 8.39], [8.05, 8.79, 8.95], [1.63, 0.33, 2.13], [9.46, 0.75, 7.08], [0.43, 1.37, 4.49], [1.27, 5.1, 8.21], [0.09, 2.99, 8.12], [1.15, 3.77, 5.3], [6.57, 4.04, 4.22], [3.31, 3.7, 7.1], [5.5, 0.79, 3.46]], "Si": [[6.69, 3.02, 5.45], [1.23, 8.59, 9.55], [7.92, 1.9, 1.2], [2.44, 0.61, 0.79], [2.18, 6.41, 8.49], [4.01, 5.71, 4.22], [1.43, 2.57, 4.15], [4.27, 4.86, 1.44], [5.34, 9.52, 7.01], [7.3, 4.92, 7.89]], "Zr": [[6.62, 7.59, 1.97], [8.73, 9.52, 0.48]]}}, "density": {"method": "The volume that VASP's r²SCAN+rVV10 gave after the learned potential's quench.", "known_error": "It was 4% from the measured density (root mean square) in 45 oxide glasses and dense films.", "g_per_cm3": 3.19}, "thermal_conductivity": {"method": "Calculated by the harmonic theory of Allen and Feldman, in r²SCAN+rVV10 without spin, by our plane-wave PAW DFT code. That relaxed the cell's atoms again at its volume, to 0.003 eV/Å, and found its force constants by perturbation theory, at 500 eV and Γ. They were interpolated to 4×4×4 wavevectors, with the long-ranged forces of the Born charges. A mode's diffusivity sums its couplings to the others by the heat flux, and we gave that sum's delta function a Gaussian's standard deviation of 1.6 meV, which is four spacings of the lower half of the modes. The modes have Bose–Einstein statistics, and the structure is frozen at every temperature. Anharmonicity, the long free paths of sound waves, any electrons' heat and a film's interfaces are left out.", "known_error": "It usually reads low, and it failed its check on films. For about 55 bulk oxide glasses at room temperature, it gave a median 0.8 of the measured value, and 0.65 to 1.1 for eight in ten. About a quarter of those were measured as diffusivities, which we multiplied by our own heat capacities. For 19 oxide and nitride films the median was 0.8 too, but that range was 0.5 to 1.6, and it predicted the changes between one laboratory's films no better than assuming none. In–Zn and In–Ga–Zn oxides read 0.45 to 0.75, and no oxide of Hf or Zr could be checked. Other temperatures are nearly unchecked, and the cold values can be much lower still, as Si₃N₄'s was at 100 K.", "at_300_k_w_per_m_k": 1.24, "along_x_y_and_z_at_300_k_w_per_m_k": [1.28, 1.3, 1.15], "by_temperature_w_per_m_k": {"100 K": 0.492, "150 K": 0.767, "200 K": 0.976, "250 K": 1.13, "300 K": 1.24, "400 K": 1.39, "500 K": 1.48, "600 K": 1.53}}, "dielectric_response": {"method": "Perturbation theory in r²SCAN+rVV10 by our DFT code, on a shifted 2×2×2 mesh, with the ions' part from the harmonic modes at Γ. One soft mode can dominate that part in a cell.", "known_error": "These weren't themselves checked against measurements. In 356 oxide cells both constants were a median 2% above those of a method in VASP, whose static constant erred by about 25% against measured oxides. That one was 1.6 to 1.8 times too high for five of nine films with much La or Zr, and only 0.4 to 0.6 of the four highest measured constants, those of Nb₂O₅, SrTa₂O₆, LaLuO₃ and a bismuth borate.", "electronic_dielectric_constant": 2.81, "static_dielectric_constant": 8.13, "mean_born_charges_e": {"Al": 2.83, "O": -1.82, "Si": 3.24, "Zr": 4.37}}, "run_times": ["r²SCAN+rVV10 relaxation, perturbation theory with a field and Allen–Feldman sums in our DFT code (96 atoms): 298 s on 16 vCPUs (AMD EPYC)."]}